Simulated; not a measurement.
{"formula": "C10H12Cu2N10O2", "space_group": "P2_1/c", "property": "magnetic ground state among collinear orders", "method": {"name": "r²SCAN+rVV10", "program": "dft", "known_error": "On insulators without a U in our tests, it told rightly whether a magnet has a net moment or is an antiferromagnet in 124 of 135, missed measured ordered moments by 0.4 μB on average, and gave an order to 9 of 22 that really have none. Its competing phases and elements may have used any of our builds. Put on one zero, their energies agreed within 0.13 meV per atom in nine of ten, but about one magnetic run in fifty ended in another state."}, "notes": ["The moments are spins alone, and a site's is that within a sphere whose radius is about 0.4 of its atom's shortest bond.", "A label such as N2 counts that element's sites, in the structure's order.", "r²SCAN binds monovalent Cu in oxides too weakly against divalent Cu and the metal, by about 0.1 eV for each Cu atom in our test against measurement. So it makes Cu₂O unstable against CuO and Cu, though the real one is stable.", "Without a U, the gap in r²SCAN+rVV10 of a compound with moments on an open d shell can be several times too narrow."], "caution": "Some of these results are doubtful; see the notes after them.", "structure": {"cell": {"a": 6.93, "b": 9.65, "c": 11.488, "beta": 113.86}, "sites": [["Cu", "4e", 0.0721, 0.1333, 0.2163], ["C", "4e", 0.0924, 0.0359, 0.9946], ["C", "4e", 0.1711, 0.672, 0.1127], ["C", "4e", 0.2538, 0.5959, 0.9496], ["C", "4e", 0.3311, 0.1605, 0.6737], ["C", "4e", 0.3541, 0.2156, 0.0986], ["O", "4e", 0.1389, 0.006, 0.9011], ["N", "4e", 0.0928, 0.6737, 0.1856], ["N", "4e", 0.1825, 0.1232, 0.0866], ["N", "4e", 0.2507, 0.5255, 0.8661], ["N", "4e", 0.2856, 0.212, 0.7808], ["N", "4e", 0.273, 0.682, 0.0408], ["H", "4e", 0.2362, 0.1334, 0.8223], ["H", "4e", 0.1952, 0.0992, 0.6129], ["H", "4e", 0.3445, 0.2497, 0.0059], ["H", "4e", 0.4203, 0.2473, 0.3485], ["H", "4e", 0.4714, 0.0946, 0.7055], ["H", "4e", 0.5069, 0.1642, 0.148]], "relaxed_in": "r²SCAN+rVV10", "starting_structure": "a measured one from the Crystallography Open Database"}, "values": {"magnetic_order": "antiferromagnetic", "kind_of_order_is_decided_in_this_method": true, "net_moment_μB_per_formula_unit": 0.0, "site_moments_μB": {"Cu": [0.62, -0.62], "O": [0.05, -0.05], "N2": [0.06, -0.06], "N4": [0.04, -0.04]}, "list_of_orders": [{"order": "the ground state's order (spins opposed in all of the Cu–Cu pairs at 5.05 Å, all at 5.32 Å and none at 6.93 Å)", "energy_meV_per_magnetic_atom": -44}, {"order": "spins opposed in all of the Cu–Cu pairs at 5.05 Å, all at 5.32 Å and all at 6.93 Å", "energy_meV_per_magnetic_atom": -44}, {"order": "spins opposed in half of the Cu–Cu pairs at 5.05 Å, all at 5.32 Å and none at 6.93 Å", "energy_meV_per_magnetic_atom": -44}, {"order": "spins opposed in half of the Cu–Cu pairs at 5.05 Å, all at 5.32 Å and all at 6.93 Å", "energy_meV_per_magnetic_atom": -44}, {"order": "parallel spins", "energy_meV_per_magnetic_atom": 0}]}, "ground_state": {"method": "r²SCAN+rVV10", "program": "dft", "energy_above_hull_meV_per_atom": 234}, "notes_on_the_results": {"notes": ["By their coarse meshes of k-points, the list's energies can be several meV off.", "Its volume ends 6% smaller than in the measured structure from which it began. The calculation leaves out thermal and zero-point expansion.", "Spins are opposed in all of the Cu–Cu pairs at 5.05 Å and in all at 5.32 Å. The spins form alternating (1 0 −2) layers, 1.4 to 3.8 Å apart.", "This is the lowest state found from 14 collinear starts. The list's distances and energies, per Cu, are from rougher runs with fewer k-points, on the structure relaxed from parallel spins. With the two compared states relaxed and with the full k-points, this state lies 45 meV per Cu below parallel spins. The list leaves out further states, from −44 up."]}}